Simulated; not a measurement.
{"formula": "Nb2InB", "space_group": "R-3m", "property": "Bader charges", "method": {"name": "r²SCAN, with Bader's analysis of the density", "program": "our DFT code", "known_error": "In our tests on over 100 crystals, our DFT code's and VASP's mean charges of an element differed by 0.01 e in the median, and by about 0.3 e at most, in perchlorates, where our DFT code's match a calculation with all the electrons."}, "notes": ["A Bader charge is not an oxidation state: in a salt it's usually smaller, and in an alloy it also counts how the atoms share the space.", "Our own script averages the atoms' charges, and gives any maximum of the density on a bond between two like atoms of a non-metal or metalloid to those atoms.", "Electrons between the atoms, as in an electride, count as an atom's unless the density has a maximum there."], "values": {"mean_charges_e": {"Nb": 1.1, "In": -0.57, "B": -1.64}, "mean_basin_volumes_Å3": {"Nb": 15.0, "In": 24.1, "B": 12.1}}, "structure": {"cell": {"a": 3.225, "c": 22.031}, "sites": [["Nb", "6c", 0, 0, 0.2231], ["In", "3a", 0, 0, 0], ["B", "3b", 0, 0, 0.5]], "relaxed_in": "r²SCAN", "starting_structure": "a calculated one from the Alexandria database"}, "ground_state": {"method": "r²SCAN", "program": "our DFT code", "energy_above_hull_meV_per_atom": 73, "magnetic_order": "none"}, "notes_on_the_results": {"notes": ["The remaining notes are on the crystal's structure and ground state.", "Another structure of this formula, one from OQMD in space group P6_3/mmc, lies 54 meV per atom below the crystal."]}, "run_times": {"this_property": ["Our DFT code, r²SCAN single point with Bader charges (4 atoms, 3,267 k-points): 35 s on 4 vCPUs (Intel Xeon)."]}}